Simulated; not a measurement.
{"material": "amorphous La₀.₆Ba₀.₄O₁.₃ on Ge", "family": "amorphous insulators on silicon, germanium and other cubic channels", "design": {"channel": "Ge", "host": "La", "guest": "Ba", "share": 0.4, "nitrogen": 0}, "what": "one periodic stack of amorphous La₀.₆Ba₀.₄O₁.₃ and Ge(001), with two interfaces", "formula": "Ba19La28Ge88O77", "method": "A stack is periodic, with two abrupt interfaces on Ge(001), and has no native oxide, interlayer, hydrogen or fixed charge. The insulator has just enough extra anions to take the electrons of the faces' cut bonds. The insulator was melted and quenched between the faces by the learned potential PET-MAD, with every mass set to 25 u, under restraints that keep the channel whole, its back bonds free of anions, the anions apart and the film unpolarised. Then r²SCAN relaxed it for up to about eight steps at one k-point, with the channel's inner planes held, and lined up the two sides by the potentials at their atoms. The insulator's edges are medians over 6 cells of the glass alone, which PET-MAD quenched and r²SCAN relaxed. They are from PBE0 with 1/ε∞ of exact exchange, in one snapshot of PET-MAD's zero-point and 300 K vibrations. The channel's edges are HSE06's at r²SCAN's lattice, with the valence edge raised as spin–orbit coupling raises r²SCAN's. The code is our DFT code, but for the channel's lattice and spin–orbit shift and the glass's ε∞, which are VASP's.", "check_against_measurements": {"summary": "This method failed its check, against internal photoemission from one group on 12 channels and photoemission from seven groups on silicon. Between channels, a change in the insulator's conduction edge over the channel's valence edge was 0.68 eV off (root mean square), where 0.5 was allowed and predicting no change gives 0.70. A change of insulator was 0.69 eV off for electrons, against 0.64, and 0.87 for holes, against 0.92. Without silica, both were about twice as far off as predicting no change. Against internal photoemission, the conduction edges of insulators other than silica lay 0.5 eV too low on silicon, on average, and 0.5 eV too high on germanium. Barriers for holes were 0.7 eV too high on average, and Al₂O₃'s and HfO₂'s on silicon 0.9 to 2.3 eV too high. Nine of the alloy channels weren't compared, SiGe among them. The channel's gap, which the barrier for electrons subtracts, is unchecked, as are the density, the permittivity and the bonds.", "properties": {}}, "caveats": ["The potential feels no long-range field, and it sets where the ions near the interface end up, and so the interface's dipole. Melting eight pairs again in r²SCAN moved their mean barriers by up to 0.7 eV, and the standard errors leave that out.", "A stack has a gap if r²SCAN gives it over 0.3 eV at its one k-point. The others are averaged in, and the mean is unsound if they are the majority.", "By our own rule, a cell is partly crystallised if its cations' strongest Bragg peak is over half a perfect crystal's. Glassy ones have 0.15 to 0.4 of it, and some lie between.", "The hybrid's gaps of these glasses can miss those of real films by about 2 eV either way. Silica's is 9.9 eV against a measured 8.9 (Afanas'ev and Stesmans, 2000)."], "against_photoemission": "This very pair wasn't compared. In the check's Hf₂La₂O₇ on Ge, the insulator's conduction edge over the channel's valence edge is 0.71 eV above one group's measured value, and the barrier for holes is 0.65 eV below what follows from that group's gap of the insulator. This design may miss by another amount.", "this_stack": {"electron_barrier_ev": 2.814, "hole_barrier_ev": 1.078, "r2scan_gap_at_one_k_point_ev": 0.141}, "mean_of_all_stacks": {"electron_barrier_ev": 2.365, "hole_barrier_ev": 1.526, "percent_with_a_gap": 50.0}, "partly_crystallised": false, "strongest_bragg_peak_of_the_cations": 0.358, "mean_atom_of_the_channel_faces": {"bonds_to_insulator_anions": 1.938, "bonds_to_insulator_cations": 0.0, "bonds_along_the_face": 0.0, "share_with_under_four_bonds": 0.062}, "largest_force_left_ev_angstrom": 0.311, "quench_ps": 13.8, "structure_from_learned_potential": {"lattice_angstrom": [[11.361, 0.0, 0.0], [0.0, 11.361, 0.0], [0.0, 0.0, 35.359]], "sites_fractional": [["Ge", 0.9882, 0.9963, 0.3999], ["Ge", 0.2675, 0.2719, 0.413], ["Ge", 0.0335, 0.5261, 0.405], ["Ge", 0.2352, 0.7411, 0.4009], ["Ge", 0.5257, 0.0321, 0.3992], ["Ge", 0.7312, 0.2559, 0.4037], ["Ge", 0.4809, 0.4902, 0.4063], ["Ge", 0.7765, 0.7873, 0.3985], ["Ge", 0.14, 0.3777, 0.3654], ["Ge", 0.3708, 0.1425, 0.3645], ["Ge", 0.1259, 0.8805, 0.3608], ["Ge", 0.3753, 0.6262, 0.3627], ["Ge", 0.6193, 0.3864, 0.3625], ["Ge", 0.8739, 0.1405, 0.3631], ["Ge", 0.6308, 0.8881, 0.3593], ["Ge", 0.8853, 0.6308, 0.3637], ["Ge", 0.0066, 0.2585, 0.3237], ["Ge", 0.2558, 0.0064, 0.323], ["Ge", 0.0031, 0.7533, 0.3211], ["Ge", 0.2532, 0.5026, 0.3218], ["Ge", 0.5014, 0.2546, 0.322], ["Ge", 0.7574, 0.0102, 0.3208], ["Ge", 0.5026, 0.7526, 0.3229], ["Ge", 0.7539, 0.506, 0.3235], ["Ge", 0.125, 0.125, 0.2811], ["Ge", 0.375, 0.375, 0.2811], ["Ge", 0.125, 0.625, 0.2811], ["Ge", 0.375, 0.875, 0.2811], ["Ge", 0.625, 0.125, 0.2811], ["Ge", 0.875, 0.375, 0.2811], ["Ge", 0.625, 0.625, 0.2811], ["Ge", 0.875, 0.875, 0.2811], ["Ge", 0.0, 0.0, 0.241], ["Ge", 0.25, 0.25, 0.241], ["Ge", 0.0, 0.5, 0.241], ["Ge", 0.25, 0.75, 0.241], ["Ge", 0.5, 0.0, 0.241], ["Ge", 0.75, 0.25, 0.241], ["Ge", 0.5, 0.5, 0.241], ["Ge", 0.75, 0.75, 0.241], ["Ge", 0.125, 0.375, 0.2008], ["Ge", 0.375, 0.125, 0.2008], ["Ge", 0.125, 0.875, 0.2008], ["Ge", 0.375, 0.625, 0.2008], ["Ge", 0.625, 0.375, 0.2008], ["Ge", 0.875, 0.125, 0.2008], ["Ge", 0.625, 0.875, 0.2008], ["Ge", 0.875, 0.625, 0.2008], ["Ge", 0.0, 0.25, 0.1606], ["Ge", 0.25, 0.0, 0.1606], ["Ge", 0.0, 0.75, 0.1606], ["Ge", 0.25, 0.5, 0.1606], ["Ge", 0.5, 0.25, 0.1606], ["Ge", 0.75, 0.0, 0.1606], ["Ge", 0.5, 0.75, 0.1606], ["Ge", 0.75, 0.5, 0.1606], ["Ge", 0.125, 0.125, 0.1205], ["Ge", 0.375, 0.375, 0.1205], ["Ge", 0.125, 0.625, 0.1205], ["Ge", 0.375, 0.875, 0.1205], ["Ge", 0.625, 0.125, 0.1205], ["Ge", 0.875, 0.375, 0.1205], ["Ge", 0.625, 0.625, 0.1205], ["Ge", 0.875, 0.875, 0.1205], ["Ge", 0.0026, 0.9968, 0.0782], ["Ge", 0.2535, 0.2455, 0.0794], ["Ge", 0.9986, 0.5007, 0.08], ["Ge", 0.2544, 0.7448, 0.0805], ["Ge", 0.5018, 0.9981, 0.0799], ["Ge", 0.7579, 0.2431, 0.0794], ["Ge", 0.5057, 0.4955, 0.0796], ["Ge", 0.7532, 0.7469, 0.0775], ["Ge", 0.1247, 0.3724, 0.0421], ["Ge", 0.3788, 0.1206, 0.0379], ["Ge", 0.1285, 0.8643, 0.0395], ["Ge", 0.3807, 0.6203, 0.0402], ["Ge", 0.6342, 0.3703, 0.0402], ["Ge", 0.8823, 0.1208, 0.0359], ["Ge", 0.624, 0.8731, 0.0387], ["Ge", 0.8794, 0.6204, 0.0355], ["Ge", 0.0007, 0.2654, 0.9972], ["Ge", 0.2699, 0.9709, 0.9999], ["Ge", 0.0329, 0.7198, 0.9962], ["Ge", 0.2433, 0.5016, 0.0029], ["Ge", 0.5237, 0.2343, 0.9998], ["Ge", 0.7329, 0.0107, 0.9982], ["Ge", 0.4852, 0.7599, 0.9994], ["Ge", 0.7727, 0.4707, 0.9971], ["La", 0.2915, 0.2075, 0.9341], ["La", 0.4749, 0.1829, 0.5894], ["O", 0.2751, 0.1462, 0.6179], ["O", 0.3162, 0.8838, 0.6172], ["Ba", 0.8376, 0.6462, 0.9074], ["La", 0.4724, 0.9331, 0.7633], ["O", 0.5033, 0.2035, 0.6563], ["O", 0.2558, 0.6023, 0.8901], ["O", 0.6298, 0.2863, 0.8699], ["O", 0.3006, 0.8043, 0.4401], ["O", 0.8304, 0.6921, 0.6142], ["La", 0.0386, 0.2602, 0.8432], ["O", 0.3058, 0.6739, 0.6898], ["Ba", 0.6278, 0.7717, 0.6532], ["Ba", 0.5008, 0.5089, 0.9238], ["O", 0.564, 0.7014, 0.5872], ["O", 0.9764, 0.4763, 0.4476], ["O", 0.9727, 0.4877, 0.8732], ["La", 0.1254, 0.4765, 0.9146], ["O", 0.4756, 0.4501, 0.7052], ["La", 0.1939, 0.7757, 0.7348], ["O", 0.1151, 0.0776, 0.8205], ["O", 0.8883, 0.369, 0.9811], ["O", 0.1447, 0.6107, 0.9802], ["O", 0.8816, 0.8905, 0.4188], ["Ba", 0.2665, 0.0113, 0.4711], ["O", 0.4878, 0.2837, 0.9543], ["La", 0.9805, 0.9235, 0.8276], ["Ba", 0.1535, 0.7031, 0.5211], ["Ba", 0.0971, 0.2143, 0.6634], ["Ba", 0.9843, 0.2569, 0.4752], ["O", 0.1156, 0.9356, 0.5157], ["O", 0.0051, 0.7695, 0.95], ["O", 0.0464, 0.0471, 0.4425], ["O", 0.8402, 0.1021, 0.5031], ["O", 0.4964, 0.4472, 0.8035], ["O", 0.2883, 0.4289, 0.9615], ["La", 0.878, 0.1393, 0.5676], ["La", 0.7528, 0.7278, 0.5531], ["Ba", 0.597, 0.4129, 0.6444], ["O", 0.3824, 0.8337, 0.8838], ["O", 0.2899, 0.9688, 0.7228], ["O", 0.1342, 0.4519, 0.6573], ["La", 0.4671, 0.8694, 0.5655], ["La", 0.3755, 0.2856, 0.8328], ["Ba", 0.9221, 0.5751, 0.6664], ["O", 0.8811, 0.1338, 0.8724], ["O", 0.2457, 0.5861, 0.5755], ["O", 0.5484, 0.0078, 0.7075], ["O", 0.9161, 0.3418, 0.7986], ["La", 0.2714, 0.4729, 0.709], ["O", 0.8319, 0.0281, 0.7882], ["O", 0.0136, 0.1211, 0.725], ["O", 0.6138, 0.8692, 0.5152], ["La", 0.7024, 0.1029, 0.8337], ["La", 0.2221, 0.7029, 0.6292], ["O", 0.8285, 0.8272, 0.8625], ["O", 0.554, 0.7415, 0.7666], ["La", 0.9247, 0.914, 0.4948], ["O", 0.4402, 0.3741, 0.5868], ["O", 0.8943, 0.7085, 0.5024], ["O", 0.7687, 0.3219, 0.4462], ["O", 0.0121, 0.7947, 0.7785], ["La", 0.6846, 0.0987, 0.6566], ["La", 0.6872, 0.4228, 0.8262], ["O", 0.0299, 0.2547, 0.5467], ["Ba", 0.0002, 0.5603, 0.7991], ["La", 0.2999, 0.9758, 0.8444], ["La", 0.8466, 0.2198, 0.7514], ["Ba", 0.7474, 0.2502, 0.927], ["O", 0.0494, 0.7659, 0.6773], ["O", 0.6849, 0.5653, 0.5188], ["O", 0.7057, 0.585, 0.688], ["O", 0.1312, 0.6404, 0.4216], ["O", 0.2028, 0.3061, 0.8034], ["O", 0.2657, 0.2589, 0.7131], ["La", 0.2359, 0.7832, 0.9207], ["La", 0.5062, 0.7704, 0.4666], ["O", 0.7081, 0.7373, 0.4393], ["La", 0.7787, 0.5566, 0.4665], ["O", 0.6346, 0.1354, 0.4177], ["O", 0.2143, 0.011, 0.9552], ["O", 0.3096, 0.8402, 0.793], ["O", 0.1292, 0.8916, 0.8786], ["Ba", 0.4682, 0.543, 0.5425], ["O", 0.0159, 0.0633, 0.6133], ["O", 0.7615, 0.5813, 0.7871], ["O", 0.6401, 0.622, 0.8661], ["O", 0.3706, 0.1329, 0.8815], ["O", 0.7387, 0.2588, 0.698], ["O", 0.6329, 0.1279, 0.9844], ["O", 0.7146, 0.4924, 0.9517], ["O", 0.7917, 0.9247, 0.6651], ["Ba", 0.2007, 0.3772, 0.5883], ["O", 0.4897, 0.9742, 0.4439], ["O", 0.3837, 0.3783, 0.4236], ["O", 0.3834, 0.7515, 0.5167], ["O", 0.0645, 0.2316, 0.9533], ["O", 0.536, 0.7079, 0.956], ["O", 0.5365, 0.5578, 0.4466], ["Ba", 0.5091, 0.2417, 0.7315], ["O", 0.5823, 0.9349, 0.8289], ["La", 0.9405, 0.8665, 0.6214], ["Ba", 0.9848, 0.0006, 0.9275], ["Ba", 0.5832, 0.8766, 0.9067], ["La", 0.3809, 0.0244, 0.664], ["O", 0.8581, 0.9196, 0.5604], ["Ba", 0.3575, 0.6396, 0.8209], ["La", 0.6922, 0.754, 0.8188], ["O", 0.2023, 0.5879, 0.7619], ["O", 0.6732, 0.244, 0.788], ["La", 0.6037, 0.5636, 0.7408], ["O", 0.2126, 0.3207, 0.8859], ["O", 0.5444, 0.9837, 0.6189], ["O", 0.3721, 0.8603, 0.9812], ["Ba", 0.6232, 0.0887, 0.4934], ["Ba", 0.9078, 0.9159, 0.7252], ["O", 0.7698, 0.9675, 0.9524], ["La", 0.1841, 0.0043, 0.5769], ["La", 0.1984, 0.1371, 0.7587], ["O", 0.6973, 0.2008, 0.5964], ["O", 0.3843, 0.0558, 0.5405], ["O", 0.1063, 0.8102, 0.5873], ["O", 0.3888, 0.1194, 0.7934]]}, "structure_after_r2scan": {"lattice_angstrom": [[11.361, 0.0, 0.0], [0.0, 11.361, 0.0], [0.0, 0.0, 35.359]], "sites_fractional": [["Ge", 0.9909, 0.9972, 0.3999], ["Ge", 0.2708, 0.2744, 0.4162], ["Ge", 0.0252, 0.5216, 0.406], ["Ge", 0.2339, 0.733, 0.3997], ["Ge", 0.52, 0.0262, 0.4022], ["Ge", 0.7227, 0.251, 0.4053], ["Ge", 0.4835, 0.4894, 0.401], ["Ge", 0.7744, 0.7894, 0.4016], ["Ge", 0.1353, 0.3722, 0.3654], ["Ge", 0.3672, 0.1385, 0.3648], ["Ge", 0.1251, 0.8774, 0.3601], ["Ge", 0.3715, 0.623, 0.3593], ["Ge", 0.6194, 0.3777, 0.3598], ["Ge", 0.8701, 0.1378, 0.3633], ["Ge", 0.627, 0.8851, 0.3604], ["Ge", 0.8782, 0.6294, 0.364], ["Ge", 0.0031, 0.2557, 0.3234], ["Ge", 0.2544, 0.004, 0.3226], ["Ge", 0.9999, 0.7504, 0.3217], ["Ge", 0.2472, 0.497, 0.3214], ["Ge", 0.4975, 0.2479, 0.3217], ["Ge", 0.7539, 0.0071, 0.3216], ["Ge", 0.5015, 0.7515, 0.3222], ["Ge", 0.7521, 0.5032, 0.3229], ["Ge", 0.125, 0.125, 0.2811], ["Ge", 0.375, 0.375, 0.2811], ["Ge", 0.125, 0.625, 0.2811], ["Ge", 0.375, 0.875, 0.2811], ["Ge", 0.625, 0.125, 0.2811], ["Ge", 0.875, 0.375, 0.2811], ["Ge", 0.625, 0.625, 0.2811], ["Ge", 0.875, 0.875, 0.2811], ["Ge", 0.0, 0.0, 0.241], ["Ge", 0.25, 0.25, 0.241], ["Ge", 0.0, 0.5, 0.241], ["Ge", 0.25, 0.75, 0.241], ["Ge", 0.5, 0.0, 0.241], ["Ge", 0.75, 0.25, 0.241], ["Ge", 0.5, 0.5, 0.241], ["Ge", 0.75, 0.75, 0.241], ["Ge", 0.125, 0.375, 0.2008], ["Ge", 0.375, 0.125, 0.2008], ["Ge", 0.125, 0.875, 0.2008], ["Ge", 0.375, 0.625, 0.2008], ["Ge", 0.625, 0.375, 0.2008], ["Ge", 0.875, 0.125, 0.2008], ["Ge", 0.625, 0.875, 0.2008], ["Ge", 0.875, 0.625, 0.2008], ["Ge", 0.0, 0.25, 0.1606], ["Ge", 0.25, 0.0, 0.1606], ["Ge", 0.0, 0.75, 0.1606], ["Ge", 0.25, 0.5, 0.1606], ["Ge", 0.5, 0.25, 0.1606], ["Ge", 0.75, 0.0, 0.1606], ["Ge", 0.5, 0.75, 0.1606], ["Ge", 0.75, 0.5, 0.1606], ["Ge", 0.125, 0.125, 0.1205], ["Ge", 0.375, 0.375, 0.1205], ["Ge", 0.125, 0.625, 0.1205], ["Ge", 0.375, 0.875, 0.1205], ["Ge", 0.625, 0.125, 0.1205], ["Ge", 0.875, 0.375, 0.1205], ["Ge", 0.625, 0.625, 0.1205], ["Ge", 0.875, 0.875, 0.1205], ["Ge", 0.0015, 0.9978, 0.0789], ["Ge", 0.2528, 0.2464, 0.08], ["Ge", 0.9979, 0.5007, 0.081], ["Ge", 0.2551, 0.7444, 0.0809], ["Ge", 0.4997, 0.9995, 0.0807], ["Ge", 0.7562, 0.2423, 0.0802], ["Ge", 0.5031, 0.4971, 0.0797], ["Ge", 0.7498, 0.7501, 0.0792], ["Ge", 0.1251, 0.3743, 0.0429], ["Ge", 0.3762, 0.1196, 0.0386], ["Ge", 0.128, 0.8648, 0.0412], ["Ge", 0.3788, 0.6211, 0.0388], ["Ge", 0.6279, 0.3653, 0.0417], ["Ge", 0.8763, 0.1176, 0.0361], ["Ge", 0.6209, 0.8751, 0.04], ["Ge", 0.8727, 0.621, 0.0387], ["Ge", 0.9936, 0.2681, 0.0008], ["Ge", 0.2672, 0.9694, 0.0007], ["Ge", 0.0217, 0.724, 0.0006], ["Ge", 0.234, 0.5074, 0.002], ["Ge", 0.5218, 0.229, 0.0001], ["Ge", 0.7252, 0.0082, 0.9969], ["Ge", 0.4857, 0.7636, 0.999], ["Ge", 0.7671, 0.4703, 0.0016], ["La", 0.2757, 0.2094, 0.9346], ["La", 0.4392, 0.1811, 0.5907], ["O", 0.2366, 0.1418, 0.6177], ["O", 0.2779, 0.8794, 0.6206], ["Ba", 0.7851, 0.6869, 0.921], ["La", 0.4352, 0.923, 0.7652], ["O", 0.4689, 0.199, 0.6579], ["O", 0.1654, 0.6069, 0.8855], ["O", 0.6181, 0.2764, 0.8755], ["O", 0.3073, 0.7934, 0.4369], ["O", 0.7912, 0.6845, 0.6181], ["La", 0.0071, 0.2583, 0.8415], ["O", 0.2608, 0.657, 0.694], ["Ba", 0.586, 0.7696, 0.6584], ["Ba", 0.4951, 0.5054, 0.9256], ["O", 0.5272, 0.6973, 0.5912], ["O", 0.9665, 0.4758, 0.4483], ["O", 0.9218, 0.4233, 0.8821], ["La", 0.0809, 0.4587, 0.9173], ["O", 0.4304, 0.4404, 0.7125], ["La", 0.1525, 0.7694, 0.7377], ["O", 0.0899, 0.0711, 0.8229], ["O", 0.8894, 0.3796, 0.9856], ["O", 0.1289, 0.6152, 0.9829], ["O", 0.8865, 0.8901, 0.4176], ["Ba", 0.2529, 0.9836, 0.4761], ["O", 0.4655, 0.2826, 0.958], ["La", 0.9456, 0.9224, 0.8305], ["Ba", 0.1118, 0.692, 0.5277], ["Ba", 0.0521, 0.2042, 0.6666], ["Ba", 0.9672, 0.2467, 0.4781], ["O", 0.0805, 0.9249, 0.5162], ["O", 0.9855, 0.7789, 0.9564], ["O", 0.0517, 0.0567, 0.4401], ["O", 0.8174, 0.0919, 0.5025], ["O", 0.4597, 0.4419, 0.8127], ["O", 0.2717, 0.4413, 0.9594], ["La", 0.8438, 0.1304, 0.5684], ["La", 0.7135, 0.7246, 0.5576], ["Ba", 0.5502, 0.4112, 0.651], ["O", 0.3486, 0.8138, 0.8854], ["O", 0.2568, 0.9572, 0.7244], ["O", 0.0853, 0.4393, 0.6632], ["La", 0.4288, 0.8673, 0.5698], ["La", 0.3428, 0.2781, 0.833], ["Ba", 0.8804, 0.5672, 0.6718], ["O", 0.8633, 0.1198, 0.8738], ["O", 0.2097, 0.579, 0.5801], ["O", 0.5131, 0.9952, 0.7087], ["O", 0.8791, 0.347, 0.7992], ["La", 0.2241, 0.459, 0.7153], ["O", 0.7997, 0.0305, 0.7912], ["O", 0.9735, 0.1122, 0.7278], ["O", 0.5865, 0.8675, 0.5202], ["La", 0.669, 0.1003, 0.8369], ["La", 0.1836, 0.6982, 0.6339], ["O", 0.8096, 0.8003, 0.8617], ["O", 0.5094, 0.7324, 0.7739], ["La", 0.8902, 0.9005, 0.4975], ["O", 0.3985, 0.3728, 0.5914], ["O", 0.8671, 0.6858, 0.5092], ["O", 0.76, 0.3243, 0.446], ["O", 0.976, 0.7956, 0.7801], ["La", 0.6482, 0.0934, 0.6576], ["La", 0.6615, 0.4179, 0.8309], ["O", 0.9969, 0.2486, 0.5489], ["Ba", 0.9566, 0.5714, 0.8057], ["La", 0.2656, 0.9671, 0.8462], ["La", 0.8089, 0.2168, 0.7538], ["Ba", 0.7683, 0.269, 0.9237], ["O", 0.0082, 0.7579, 0.6795], ["O", 0.6221, 0.5987, 0.512], ["O", 0.6612, 0.5824, 0.6932], ["O", 0.1272, 0.6343, 0.4192], ["O", 0.1744, 0.3001, 0.8011], ["O", 0.2301, 0.2393, 0.7121], ["La", 0.1947, 0.7701, 0.9211], ["La", 0.4984, 0.7553, 0.4733], ["O", 0.7169, 0.7555, 0.4454], ["La", 0.7613, 0.5591, 0.4699], ["O", 0.6243, 0.1344, 0.4193], ["O", 0.2054, 0.0141, 0.958], ["O", 0.2684, 0.834, 0.7956], ["O", 0.0959, 0.8937, 0.883], ["Ba", 0.422, 0.5457, 0.5497], ["O", 0.9742, 0.056, 0.6149], ["O", 0.7209, 0.5825, 0.7922], ["O", 0.621, 0.5942, 0.8731], ["O", 0.3567, 0.1149, 0.887], ["O", 0.6998, 0.253, 0.7001], ["O", 0.6292, 0.1265, 0.9815], ["O", 0.7039, 0.494, 0.9576], ["O", 0.7526, 0.919, 0.6671], ["Ba", 0.1617, 0.3683, 0.594], ["O", 0.4829, 0.9672, 0.4458], ["O", 0.3831, 0.3859, 0.4213], ["O", 0.3506, 0.7539, 0.5174], ["O", 0.051, 0.2326, 0.9564], ["O", 0.5431, 0.7186, 0.9561], ["O", 0.5542, 0.5644, 0.4363], ["Ba", 0.4742, 0.2303, 0.7342], ["O", 0.548, 0.933, 0.8368], ["La", 0.9033, 0.8573, 0.6257], ["Ba", 0.9707, 0.0083, 0.9304], ["Ba", 0.5151, 0.9329, 0.9116], ["La", 0.3422, 0.0244, 0.6665], ["O", 0.8264, 0.9104, 0.561], ["Ba", 0.3068, 0.6296, 0.8232], ["La", 0.6438, 0.7418, 0.8279], ["O", 0.1523, 0.5824, 0.7663], ["O", 0.6344, 0.2382, 0.7911], ["La", 0.5615, 0.5578, 0.7466], ["O", 0.1902, 0.3159, 0.8864], ["O", 0.506, 0.9816, 0.6208], ["O", 0.372, 0.864, 0.9813], ["Ba", 0.594, 0.081, 0.4993], ["Ba", 0.8592, 0.9089, 0.7297], ["O", 0.7565, 0.9462, 0.9534], ["La", 0.1442, 0.9979, 0.5796], ["La", 0.1639, 0.1226, 0.7596], ["O", 0.6602, 0.1897, 0.5941], ["O", 0.3613, 0.0505, 0.5405], ["O", 0.0689, 0.8035, 0.5906], ["O", 0.3552, 0.1064, 0.7953]]}, "definitions": "The barrier for holes is the channel's valence edge less the insulator's, and that for electrons is the insulator's conduction edge less the channel's. By our own rule, the glass's valence edge passes over one filled level for every 20 anions, which in oxides usually puts it 0.2 to 0.7 eV under the highest, and with nitrogen can put it further. Its conduction edge passes over up to as many empty levels that are spread over fewer than ten atoms.", "run_times": ["r²SCAN and HSE06 on the channel's crystal in our DFT code (8 atoms): 44 s on 16 vCPUs (Intel Xeon).", "melt, quench and vibrations of the glass with PET-MAD, 6 runs (92 atoms): 1,150 to 1,596 s each on 4 vCPUs (AMD EPYC).", "r²SCAN relaxation of the glass in our DFT code, 6 runs (92 atoms): 134 to 683 s each on 16 vCPUs (AMD EPYC, Intel Xeon).", "levels of the glass in our DFT code, once with HSE06 and twice with dielectric-dependent PBE0, 6 runs (92 atoms): 277 to 799 s each on 16 vCPUs (AMD EPYC, Intel Xeon).", "melt and quench of the insulator on the channel with PET-MAD, 10 runs (212 atoms): 581 to 972 s each on 16 vCPUs (AMD EPYC, Intel Xeon).", "r²SCAN relaxation of the stack in our DFT code, 10 runs (212 atoms): 430 to 1,170 s each on 16 vCPUs (AMD EPYC, Intel Xeon)."]}